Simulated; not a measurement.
{"series": "decomposition of an adsorbed fragment, as the crystal changes (reaction: BH* → B* + H*; face: (001)-2×1; cover of the other sites: none; site: neighbouring atoms of two dimers in one row, bridged)", "what_changes": "the crystal", "about": "These values are gathered from the members' own records, and the series may have further members that aren't given here. A pair of members is compared in the methods that have both. The methods disagree on it if two put it in opposite orders, each by more than any stated margin, and it's otherwise too close to tell if one is within that margin. Signs are counted likewise. A percentage is null where the mean size is within the margin. Agreement between methods doesn't show that they're right.", "quantities": [{"quantity": "the barrier from the lowest earlier minimum on the surface to the saddle, in eV", "methods_and_checks": ["Plane-wave PAW DFT on slabs in the DFT code, with no zero-point terms. A learned potential proposed the structures, r²SCAN+rVV10 converged them, and any other method is a single point on those. This sort of step missed our check against measurements. Against a barrier that we estimated from the measured lifetime of SiH₃ on Si(001) and an assumed prefactor, with zero-point terms added and the lowest of our mechanisms, r²SCAN+rVV10 was 0.34 eV too low (36% of its size). On the same structures the error was 0.34 eV (37%) in HSE06-D3(BJ), 0.53 eV (56%) in rev-vdW-DF2, 0.40 eV (43%) in RPBE. RPBE has no dispersion term, so can put a state that dispersion binds, as it does a large adsorbed molecule, far too high. The methods' agreement is therefore also counted without it."], "members": [{"member": "Ge, bridging neighbouring atoms of two dimers in one row (Ge and Ge)", "note": "Its own record lists a doubt.", "r²SCAN+rVV10": 1.97, "HSE06-D3(BJ)": 2.07, "rev-vdW-DF2": 1.86, "RPBE": 1.89}, {"member": "Si, bridging neighbouring atoms of two dimers in one row (Si and Si)", "note": "Its own record lists a doubt. The program warned of one of its states in HSE06-D3(BJ).", "r²SCAN+rVV10": 2.03, "HSE06-D3(BJ)": 2.21, "rev-vdW-DF2": 1.89, "RPBE": 1.88}], "agreement": {"margin": 0.03, "all methods but RPBE": {"on_each_member's_sign": {"agree": 2, "disagree": 0}, "on_each_pair's_order": {"agree": 0, "disagree": 0, "too_close_to_tell": 1}}, "all methods": {"on_each_member's_sign": {"agree": 2, "disagree": 0}, "on_each_pair's_order": {"agree": 0, "disagree": 0, "too_close_to_tell": 1}}, "HSE06-D3(BJ) against r²SCAN+rVV10": {"on_each_member's_sign": {"agree": 2, "disagree": 0}, "on_each_pair's_order": {"agree": 1, "disagree": 0}, "mean_difference": 0.14, "mean_absolute_difference_as_percent_of_the_mean_size": 7.0, "mean_absolute_difference_in_changes_between_members_as_percent_of_their_mean_size": 133.3}, "rev-vdW-DF2 against r²SCAN+rVV10": {"on_each_member's_sign": {"agree": 2, "disagree": 0}, "on_each_pair's_order": {"agree": 0, "disagree": 0, "too_close_to_tell": 1}, "mean_difference": -0.125, "mean_absolute_difference_as_percent_of_the_mean_size": 6.2, "mean_absolute_difference_in_changes_between_members_as_percent_of_their_mean_size": 50.0}, "RPBE against r²SCAN+rVV10": {"on_each_member's_sign": {"agree": 2, "disagree": 0}, "on_each_pair's_order": {"agree": 0, "disagree": 0, "too_close_to_tell": 1}, "mean_difference": -0.115, "mean_absolute_difference_as_percent_of_the_mean_size": 5.8, "mean_absolute_difference_in_changes_between_members_as_percent_of_their_mean_size": 116.7}}}, {"quantity": "the largest rise on the whole way from the reactants to the products, any desorption included, in eV", "methods_and_checks": ["Plane-wave PAW DFT on slabs in the DFT code, with no zero-point terms. A learned potential proposed the structures, r²SCAN+rVV10 converged them, and any other method is a single point on those. This sort of step missed our check against measurements. Against a barrier that we estimated from the measured lifetime of SiH₃ on Si(001) and an assumed prefactor, with zero-point terms added and the lowest of our mechanisms, r²SCAN+rVV10 was 0.34 eV too low (36% of its size). On the same structures the error was 0.34 eV (37%) in HSE06-D3(BJ), 0.53 eV (56%) in rev-vdW-DF2, 0.40 eV (43%) in RPBE. RPBE has no dispersion term, so can put a state that dispersion binds, as it does a large adsorbed molecule, far too high. The methods' agreement is therefore also counted without it."], "members": [{"member": "Ge, bridging neighbouring atoms of two dimers in one row (Ge and Ge)", "note": "Its own record lists a doubt.", "r²SCAN+rVV10": 1.97, "HSE06-D3(BJ)": 2.07, "rev-vdW-DF2": 1.86, "RPBE": 1.89}, {"member": "Si, bridging neighbouring atoms of two dimers in one row (Si and Si)", "note": "Its own record lists a doubt. The program warned of one of its states in HSE06-D3(BJ).", "r²SCAN+rVV10": 2.03, "HSE06-D3(BJ)": 2.21, "rev-vdW-DF2": 1.89, "RPBE": 1.88}], "agreement": {"margin": 0.03, "all methods but RPBE": {"on_each_member's_sign": {"agree": 2, "disagree": 0}, "on_each_pair's_order": {"agree": 0, "disagree": 0, "too_close_to_tell": 1}}, "all methods": {"on_each_member's_sign": {"agree": 2, "disagree": 0}, "on_each_pair's_order": {"agree": 0, "disagree": 0, "too_close_to_tell": 1}}, "HSE06-D3(BJ) against r²SCAN+rVV10": {"on_each_member's_sign": {"agree": 2, "disagree": 0}, "on_each_pair's_order": {"agree": 1, "disagree": 0}, "mean_difference": 0.14, "mean_absolute_difference_as_percent_of_the_mean_size": 7.0, "mean_absolute_difference_in_changes_between_members_as_percent_of_their_mean_size": 133.3}, "rev-vdW-DF2 against r²SCAN+rVV10": {"on_each_member's_sign": {"agree": 2, "disagree": 0}, "on_each_pair's_order": {"agree": 0, "disagree": 0, "too_close_to_tell": 1}, "mean_difference": -0.125, "mean_absolute_difference_as_percent_of_the_mean_size": 6.2, "mean_absolute_difference_in_changes_between_members_as_percent_of_their_mean_size": 50.0}, "RPBE against r²SCAN+rVV10": {"on_each_member's_sign": {"agree": 2, "disagree": 0}, "on_each_pair's_order": {"agree": 0, "disagree": 0, "too_close_to_tell": 1}, "mean_difference": -0.115, "mean_absolute_difference_as_percent_of_the_mean_size": 5.8, "mean_absolute_difference_in_changes_between_members_as_percent_of_their_mean_size": 116.7}}}, {"quantity": "the reaction energy, in eV", "methods_and_checks": ["Plane-wave PAW DFT on slabs in the DFT code, with no zero-point terms. A learned potential proposed the structures, r²SCAN+rVV10 converged them, and any other method is a single point on those. This sort of step missed our check against measurements. Against a barrier that we estimated from the measured lifetime of SiH₃ on Si(001) and an assumed prefactor, with zero-point terms added and the lowest of our mechanisms, r²SCAN+rVV10 was 0.34 eV too low (36% of its size). On the same structures the error was 0.34 eV (37%) in HSE06-D3(BJ), 0.53 eV (56%) in rev-vdW-DF2, 0.40 eV (43%) in RPBE. RPBE has no dispersion term, so can put a state that dispersion binds, as it does a large adsorbed molecule, far too high. The methods' agreement is therefore also counted without it."], "members": [{"member": "Ge, bridging neighbouring atoms of two dimers in one row (Ge and Ge)", "note": "Its own record lists a doubt.", "r²SCAN+rVV10": 0.68, "HSE06-D3(BJ)": 0.8, "rev-vdW-DF2": 0.82, "RPBE": 0.8}, {"member": "Si, bridging neighbouring atoms of two dimers in one row (Si and Si)", "note": "Its own record lists a doubt. The program warned of one of its states in rev-vdW-DF2 and RPBE.", "r²SCAN+rVV10": 0.45, "HSE06-D3(BJ)": 0.61, "rev-vdW-DF2": 0.53, "RPBE": 0.5}], "agreement": {"margin": 0.03, "all methods but RPBE": {"on_each_member's_sign": {"agree": 2, "disagree": 0}, "on_each_pair's_order": {"agree": 1, "disagree": 0}}, "all methods": {"on_each_member's_sign": {"agree": 2, "disagree": 0}, "on_each_pair's_order": {"agree": 1, "disagree": 0}}, "HSE06-D3(BJ) against r²SCAN+rVV10": {"on_each_member's_sign": {"agree": 2, "disagree": 0}, "on_each_pair's_order": {"agree": 1, "disagree": 0}, "mean_difference": 0.14, "mean_absolute_difference_as_percent_of_the_mean_size": 24.8, "mean_absolute_difference_in_changes_between_members_as_percent_of_their_mean_size": 17.4}, "rev-vdW-DF2 against r²SCAN+rVV10": {"on_each_member's_sign": {"agree": 2, "disagree": 0}, "on_each_pair's_order": {"agree": 1, "disagree": 0}, "mean_difference": 0.11, "mean_absolute_difference_as_percent_of_the_mean_size": 19.5, "mean_absolute_difference_in_changes_between_members_as_percent_of_their_mean_size": 26.1}, "RPBE against r²SCAN+rVV10": {"on_each_member's_sign": {"agree": 2, "disagree": 0}, "on_each_pair's_order": {"agree": 1, "disagree": 0}, "mean_difference": 0.085, "mean_absolute_difference_as_percent_of_the_mean_size": 15.0, "mean_absolute_difference_in_changes_between_members_as_percent_of_their_mean_size": 30.4}}}]}